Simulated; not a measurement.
{"material": "amorphous Si₃₆N₂₈C₂₀H₁₆ at 2.019 g/cm³", "nominal_atomic_percent": {"C": 20.0, "H": 16.0, "N": 28.0, "Si": 36.0}, "how_its_cells_were_made": "Learned potentials (NEPs) cooled 6 melts of about 114 atoms (starting temperature 3300 to 3800 K) at 7.2 to 30 K/ps, at the stated density. Of several coolings of each, the amorphous one of lowest energy was annealed by the learned potential PET-MAD. The amorphous ones were 6 from the NEP fitted to PBEsol. VASP, in r²SCAN+rVV10 without spin, then relaxed each glass's atoms at 0 K. Springs hindered gas molecules from forming while it was hot. The density is an input. So fast a quench leaves far more dangling bonds than a real film has, and the composition may really crystallise or unmix.", "cells": 6, "density": {"method": "It's an input.", "g_per_cm3": 2.02}, "pressure": {"method": "The static pressure at that density, in r²SCAN+rVV10 by our DFT code.", "known_error": "It was within 1.5 GPa of VASP's in 19 films. It depends on the quench, and isn't a prediction of a deposited film's stress.", "gpa": -3.0}, "thermal_conductivity": {"method": "Calculated by the harmonic theory of Allen and Feldman, in r²SCAN+rVV10 without spin, by our plane-wave PAW DFT code. That relaxed each cell's atoms again at its volume, to 0.003 eV/Å, and found its force constants by perturbation theory, at 500 eV and the k-point (¼, ¼, ¼). They were interpolated to 4×4×4 wavevectors, with the long-ranged forces of the Born charges. Those forces are left out in cell 6, where the filled and empty levels at that k-point, which may be a defect's, lie within 0.5 eV, and the levels there are smeared by 0.05 eV. A mode's diffusivity sums its couplings to the others by the heat flux, and we gave that sum's delta function a Gaussian's standard deviation of 1.7 to 1.8 meV, which is four spacings of the lower half of the modes. The modes have Bose–Einstein statistics, and the structure is frozen at every temperature. Anharmonicity, the long free paths of sound waves, any electrons' heat and a film's interfaces are left out.", "known_error": "It failed its check, and can read far too low. For 17 films of silicon nitride, silicon and carbon at room temperature, it gave a median 0.7 of the measured value, and 0.4 to 1.0 for eight in ten. It told them apart no better than one constant does. Hydrogenated silicon came out at a third of the measured value, and a bulk diamond-like carbon at under a tenth. Three carbon films read 0.8 to 1.5 at room temperature, and 0.4 to 0.9 at 100 K.", "numerical_tests": "In tests on ten networks' cells, more k-points moved the value at 300 K by 1% or less, and the Born charges' forces by up to 3%. Twice the atoms raised silicon's by 11%. VASP's force constants, with our own sum, agreed within about 1% in one cell.", "cautions": ["Some of these results are doubtful; see the notes after them."], "at_300_k_w_per_m_k": 0.769, "its_standard_error_over_the_cells": 0.01, "by_cell_at_300_k_w_per_m_k": {"1": 0.761, "2": 0.776, "3": 0.793, "4": 0.749, "5": 0.801, "6": 0.733}, "thermal_diffusivity_at_300_k_mm2_per_s": 0.484, "by_temperature_w_per_m_k": {"100 K": 0.316, "150 K": 0.483, "200 K": 0.608, "250 K": 0.7, "300 K": 0.769, "400 K": 0.86, "500 K": 0.915, "600 K": 0.949}, "notes_on_the_results": {"cautions": ["In every cell, halving or doubling the Gaussian changes the value at 100 K by 11 to 18%."]}}, "minimum_thermal_conductivity": {"method": "Cahill and Pohl's formula, for comparison, with the speeds of sound from Voigt's averages of VASP's r²SCAN+rVV10 elastic constants. For those a learned potential proposed how the ions follow a strain.", "known_error": "For 17 films, the value at 300 K was a median 0.75 of the measured one, and 0.55 to 1.5 for eight in ten. It told them apart no better than one constant does.", "longitudinal_and_transverse_speeds_km_per_s": [7.98, 4.9], "at_300_k_w_per_m_k": 1.3, "at_high_temperature_w_per_m_k": 1.7}, "thermodynamics": {"method": "Our harmonic sums over the same r²SCAN+rVV10 modes of our DFT code, at constant volume.", "known_error": "They weren't checked against measurements. They leave out anharmonicity, expansion, the glass transition and the configurational entropy.", "heat_capacity_j_per_g_k": {"100 K": 0.195, "150 K": 0.362, "200 K": 0.522, "250 K": 0.664, "300 K": 0.786, "400 K": 0.971, "500 K": 1.09, "600 K": 1.18}, "vibrational_entropy_at_300_k_j_per_k_and_mole_of_atoms": 9.89, "zero_point_energy_mev_per_atom": 135.0}, "vibrations": {"method": "Our sums over the same harmonic r²SCAN+rVV10 modes and Allen–Feldman diffusivities of our DFT code, with the cells pooled. A participation ratio is 1 where all atoms share a mode's energy equally.", "known_error": "They weren't checked against measurements. In four cells of various glasses, VASP's wavenumbers agreed within about 5 cm⁻¹ (root mean square). So small a cell describes the lowest band poorly, and overstates a localised mode's participation ratio.", "columns": ["per cent of the modes", "their mean diffusivity in mm²/s", "per cent of the conductivity at 300 K", "their mean participation ratio at Γ", "per cent of the infrared intensity at Γ, by the Born charges of cells 1, 2, 3, 4 and 5"], "by_wavenumber_per_cm": {"0 to 200": [8.2, 1.039, 32.6, 0.36, 0.5], "200 to 400": [22.8, 0.555, 42.1, 0.41, 2.9], "400 to 600": [18.2, 0.35, 16.3, 0.36, 10.0], "600 to 800": [18.8, 0.18, 5.7, 0.26, 32.3], "800 to 1000": [16.9, 0.161, 2.8, 0.17, 39.2], "1000 to 1200": [7.6, 0.09, 0.4, 0.07, 11.6], "1200 to 1400": [1.4, 0.004, 0.0, 0.02, 0.8], "1400 to 1600": [0.7, 0.002, 0.0, 0.02, 0.5], "2000 to 2200": [0.4, 0.003, 0.0, 0.01, 0.8], "2200 to 2400": [0.3, 0.0, 0.0, 0.01, 0.3], "2800 to 3000": [1.1, 0.0, 0.0, 0.01, 0.3], "3000 to 3200": [2.3, 0.0, 0.0, 0.01, 0.1], "3200 to 3400": [0.1, 0.0, 0.0, 0.01, 0.3], "3400 to 3600": [0.9, 0.0, 0.0, 0.01, 0.3]}}, "dielectric_response": {"method": "Perturbation theory in r²SCAN+rVV10 by our DFT code, on a shifted 2×2×2 mesh, with the ions' part from the harmonic modes at Γ. One soft mode can dominate that part in a cell, so these are medians over cells 1, 2, 3, 4 and 5.", "known_error": "These weren't checked against measurements, and defect levels in a quenched cell's gap can inflate them. In 16 cells the electronic constant was a median 7% above that of a method in VASP, and the static one 11%.", "electronic_dielectric_constant": 3.99, "static_dielectric_constant": 6.35, "mean_born_charges_e": {"C": -1.62, "H": 0.03, "N": -2.29, "Si": 2.69}}, "notes_on_the_results": {"remarks": ["The cells that count have small voids, as 3% of their volume lies over 2.5 Å from any atom."]}, "run_times": ["r²SCAN+rVV10 relaxation, perturbation theory with a field and Allen–Feldman sums in our DFT code, 5 runs (113 to 114 atoms): 760 to 1,008 s each on 16 vCPUs (AMD EPYC).", "r²SCAN+rVV10 relaxation, perturbation theory and Allen–Feldman sums in our DFT code (114 atoms): 708 s on 16 vCPUs (AMD EPYC)."]}